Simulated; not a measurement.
{"formula": "Tl3Pr3HfS8", "space_group": "R-3m", "property": "Bader charges", "method": {"name": "r²SCAN+rVV10, with Bader's analysis of the density", "program": "our DFT code", "known_error": "In our tests on ten compounds of lanthanides with 4f in the core, our DFT code's charge on the lanthanide was 0.03 to 0.08 e higher than VASP's, and no other element's differed by more."}, "notes": ["A Bader charge is not an oxidation state: in a salt it's usually smaller, and in an alloy it also counts how the atoms share the space.", "Our own script averages the atoms' charges, and gives any maximum of the density on a bond between two like atoms of a non-metal or metalloid to those atoms.", "The values leave out spin–orbit coupling.", "The remaining notes are on the crystal's structure and ground state.", "Pr is calculated as trivalent, with its 4f electrons held in the core, so their moment and levels are left out. Its PAW file is pslibrary's, regenerated with an added f projector that was set by agreement with VASP.", "Without spin–orbit coupling, a narrow gap in r²SCAN+rVV10 of a compound of Sb, Te, Hg or Tl can be too wide as well as too narrow.", "The ground state's values with spin–orbit coupling are our DFT code's without it, plus the changes that VASP finds in r²SCAN, since our DFT code can't add it with our PAW files that hold 4f electrons in the core."], "structure": {"cell": {"a": 8.145, "c": 22.429}, "sites": [["Tl", "9d", 0.5, 0, 0.5], ["Pr", "9e", 0.5, 0, 0], ["Hf", "3a", 0, 0, 0], ["S", "6c", 0, 0, 0.2632], ["S", "18h", 0.1513, 0.8487, 0.0652]], "relaxed_in": "r²SCAN+rVV10", "starting_structure": "a calculated one from the Alexandria database"}, "values": {"mean_charges_e": {"Tl": 0.64, "Pr": 1.95, "Hf": 2.27, "S": -1.25}, "mean_basin_volumes_Å3": {"Tl": 31.0, "Pr": 19.9, "Hf": 12.7, "S": 31.2}}, "ground_state": {"method": "r²SCAN+rVV10", "program": "our DFT code", "energy_above_hull_meV_per_atom": 54, "magnetic_order_without_4f_moments": "none"}, "notes_on_the_results": {"notes": ["The basins leave out 3% of the cell, where the density is under 0.001 electrons per bohr³."]}, "run_times": {"this_property": ["Our DFT code, r²SCAN+rVV10 single point with Bader charges (15 atoms, 108 k-points): 23 s on 4 vCPUs (AMD EPYC)."]}}